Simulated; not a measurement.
{"material": "amorphous SiO₂/largely crystalline HfO₂ with an oxide layer of 50% C and 50% Gd", "family": "dipole layers between amorphous silica and largely crystalline hafnia", "design": {"dopant": "Gd", "codopant": "C", "share": 50}, "added_cations_1e14_per_cm2": {"C": 3.63, "Gd": 3.63}, "method": "Learned potentials made this structure. NEP89 quenched the two films, and PET-MAD relaxed them, and then, with every mass set to 25 u, melted the middle of the stack at 5000 K, held it at 3200 K for 4.5 ps, cooled it to 1400 K in 9 ps and then to 100 K, and relaxed it. r²SCAN in VASP at 420 eV (PAW, Γ point, dipole correction) then relaxed it for up to 12 steps, towards 0.12 eV/Å. Atoms tagged 0 stayed where the potentials put them, and those tagged 2 moved as one body. A threshold shift is the vacuum step of a blank, which is the same stack with a layer of HfO₂, less this stack's. The learned potential is poor for open 4f shells, so it melted Y in place of Gd, and only the DFT relaxation tells the two apart. There Gd is trivalent, with its 4f electrons held in the core, so their levels are left out of the gap. In trials with C alone, no chain of bonds joined the silica to the hafnia in 12 of 16 cells. The shift of such a cell is that of two separate faces with the oxide between them, and not of a bonded gate stack. About half of the carbon was free CO₂. Our DFT code has no PAW file of Eu, Gd or Yb with 4f in the core, so VASP calculated these cells. The undoped ones are our DFT code's.", "check_against_measurements": "This method missed its check: for six elements, differences between mean shifts were 0.32 V off, where 0.25 was allowed and predicting no change gives 0.44. That supports a large change's direction, and not its size. The other quantities are unchecked. No measured shift was compared for C. Measured with Gd alone, in other stacks: about −0.35 V from a cap of unknown dose, though +0.11 V without the gate's silicon overlayer (Caraveo-Frescas et al., Applied Physics Letters, 2012).", "limits": "There is no silicon channel, gate metal or fixed charge, and the layer was put at the interface by hand. The potentials have no explicit long-range electrostatics. PET-MAD's energies favour large dipoles more than r²SCAN's do, so it probably exaggerates differences between layers. The slab's free faces can set its gap. The melt's height is fixed by an assumed volume for each oxide, which the added thickness mostly repeats.", "note": "This is one small glass. Its step scatters from glass to glass by 0.6 to 1.2 V, depending on the layer, so only the mean of many is a prediction. A state's shares are of its weight inside VASP's PAW spheres, and another division would give other shares.", "zero_of_the_shifts": "The blank only adds HfO₂ to HfO₂, which should shift nothing, yet its vacuum step lies 0.26 ± 0.05 V from that of the stack with no layer, for an unknown cause. So the zero of these shifts is unsure by about that much, and those from the blank were mostly more negative than the measured ones.", "threshold_shift_of_all_cells_V": {"mean": -0.53, "standard_error": 0.09, "cells": 125, "mean_from_the_stack_with_no_layer": -0.276}, "r2SCAN": {"vacuum_step_hafnia_less_silica_eV": -0.725, "slab_gap_eV": 4.102, "highest_filled_state_shares": {"O": 0.93, "Si": 0.0, "Hf": 0.05, "C": 0.0, "Gd": 0.02}, "lowest_empty_state_shares": {"O": 0.14, "Si": 0.0, "Hf": 0.86, "C": 0.0, "Gd": 0.0}, "threshold_shift_V": -1.66, "largest_force_left_eV_per_angstrom": 0.572, "dopants": {"C": {"effective_coordination_number": 2.48, "oxygen_bond_angstrom": 1.229, "share_of_its_oxygens_on_Si": 0.0, "share_of_its_oxygens_on_Hf": 0.4}, "Gd": {"effective_coordination_number": 4.91, "oxygen_bond_angstrom": 2.273, "share_of_its_oxygens_on_Si": 0.16, "share_of_its_oxygens_on_Hf": 0.63}}, "Si_O_Si_bridges": 47, "oxygens_on_one_Si": 2, "O_O_bonds": 0}, "structure_from_the_learned_potentials": {"cell_angstrom": [10.5, 10.5, 30.0], "elements": "O Si Si Si O O O Si O O O Si Si O Si O Si Si Si O Si O O Si O O O Si Si O O O O O Si O O Si O O Si O O O O Si O O Si O O O O Si O Si O O O Si Si O O Si O O O O O O O O Hf O O Hf O O O O Hf O O Hf Hf O Hf O O O Hf O Hf O O O O O Hf O Hf O O O Hf O O Hf O O Hf Hf O O Hf O O O O Hf Hf O O O O Hf O Hf O O Hf O O O Hf O O O Hf O Hf O O Hf O O C O C O Gd Gd O O Gd O O O C O O O O O C Gd", "tags": "1110001111100100011011100101100111000101100000110010101100000111001000012121221112122112221111122121211122121111212222112211112222121122222211211111111111111111111111", "positions_angstrom": [[4.212, 2.484, 12.344], [4.423, 3.914, 11.564], [6.311, 7.509, 9.264], [1.159, 3.825, 6.078], [6.919, 7.622, 6.094], [6.469, 1.469, 6.315], [10.188, 4.144, 10.017], [8.955, 3.654, 10.95], [10.182, 0.08, 12.752], [7.812, 0.603, 11.346], [4.085, 7.766, 13.518], [8.874, 3.632, 6.403], [10.361, 4.846, 8.579], [4.09, 0.036, 13.827], [3.841, 4.795, 5.882], [1.033, 4.197, 7.665], [7.846, 0.888, 6.992], [7.256, 1.323, 9.959], [4.744, 10.148, 9.932], [4.77, 3.497, 5.483], [6.868, 5.499, 11.672], [10.045, 0.926, 10.23], [1.868, 9.144, 13.386], [8.081, 8.376, 6.978], [1.217, 0.791, 8.315], [8.393, 4.991, 11.684], [1.856, 8.238, 7.496], [3.331, 9.078, 14.203], [0.568, 10.417, 9.512], [8.982, 2.022, 6.697], [10.392, 9.069, 8.947], [6.004, 4.155, 11.472], [5.519, 8.727, 9.992], [6.296, 6.197, 13.059], [2.26, 1.358, 7.212], [3.602, 4.779, 7.481], [3.718, 9.927, 8.705], [9.346, 1.028, 11.693], [2.317, 4.683, 5.289], [7.827, 2.852, 10.061], [3.68, 0.96, 12.531], [7.567, 8.204, 8.537], [1.594, 2.268, 6.063], [10.159, 4.002, 5.452], [4.715, 6.122, 5.56], [6.066, 3.047, 6.366], [10.228, 6.973, 13.525], [5.669, 0.998, 9.858], [0.318, 7.854, 7.971], [0.245, 6.421, 8.745], [1.416, 9.842, 10.795], [8.157, 9.908, 6.436], [2.054, 1.13, 12.629], [4.162, 3.597, 8.423], [9.477, 2.596, 12.074], [4.64, 6.235, 13.534], [7.372, 3.883, 5.842], [3.384, 2.216, 8.024], [7.768, 0.681, 8.578], [3.17, 9.232, 7.329], [5.41, 7.195, 6.57], [3.908, 3.881, 10.015], [6.703, 6.51, 10.447], [1.262, 10.227, 12.358], [5.585, 6.609, 8.085], [2.811, 0.039, 6.436], [3.97, 10.453, 11.306], [9.612, 7.793, 6.85], [8.996, 4.578, 7.726], [4.389, 8.449, 6.638], [5.712, 3.369, 7.938], [4.762, 5.632, 15.0], [4.143, 10.474, 24.282], [0.286, 3.486, 19.772], [5.615, 10.475, 22.897], [8.447, 10.246, 20.668], [2.85, 8.732, 24.654], [8.135, 6.973, 22.703], [1.311, 3.587, 14.586], [8.36, 6.439, 16.029], [0.547, 1.625, 18.795], [8.139, 3.474, 22.704], [1.599, 8.657, 21.145], [4.143, 3.475, 24.285], [6.727, 5.227, 23.188], [4.201, 8.831, 20.8], [8.909, 7.884, 17.152], [5.61, 6.976, 22.895], [0.044, 1.724, 24.705], [0.044, 8.726, 24.707], [2.417, 3.454, 20.474], [6.908, 5.008, 21.062], [8.937, 3.605, 20.605], [7.659, 7.756, 18.697], [0.015, 7.42, 18.302], [2.89, 10.476, 22.696], [5.291, 8.723, 24.71], [1.605, 1.618, 21.073], [9.395, 3.474, 24.285], [1.692, 5.469, 21.04], [1.477, 5.229, 23.183], [4.066, 1.98, 20.623], [9.375, 5.71, 20.436], [1.473, 0.933, 16.792], [1.48, 1.726, 23.182], [0.359, 6.978, 22.892], [5.472, 2.51, 18.324], [6.73, 1.725, 23.19], [1.336, 10.299, 19.161], [6.91, 1.9, 21.136], [5.644, 8.956, 19.311], [7.667, 6.878, 20.504], [5.615, 3.476, 22.898], [2.442, 7.235, 19.133], [1.479, 8.727, 23.18], [0.364, 10.476, 22.891], [0.042, 5.226, 24.707], [5.288, 5.226, 24.711], [7.354, 3.043, 16.134], [0.49, 7.134, 20.226], [9.393, 6.975, 24.284], [8.141, 10.469, 22.704], [2.391, 2.627, 18.601], [3.378, 2.963, 15.425], [4.112, 4.684, 20.354], [5.61, 3.198, 20.255], [2.888, 3.477, 22.7], [9.398, 10.472, 24.284], [8.101, 5.227, 24.658], [8.104, 1.727, 24.659], [7.381, 1.776, 17.934], [2.848, 5.231, 24.654], [6.088, 0.541, 16.597], [6.87, 8.809, 21.068], [6.728, 8.725, 23.188], [2.883, 6.984, 22.698], [0.362, 3.477, 22.892], [2.851, 1.728, 24.653], [4.14, 6.977, 24.283], [5.292, 1.725, 24.71], [2.854, 10.406, 20.553], [7.57, 3.6, 14.02], [8.101, 8.724, 24.661], [3.639, 6.776, 20.608], [3.098, 9.02, 15.768], [7.775, 9.608, 16.347], [7.824, 2.739, 14.919], [9.406, 8.481, 20.626], [6.536, 9.817, 16.669], [7.17, 0.029, 19.069], [1.749, 8.796, 17.496], [10.159, 0.537, 15.701], [5.805, 8.883, 17.112], [10.375, 9.032, 16.273], [3.734, 1.364, 17.399], [3.988, 10.198, 18.741], [9.439, 1.412, 20.238], [1.259, 6.579, 15.22], [0.49, 6.788, 14.373], [5.494, 6.975, 19.723], [3.878, 5.205, 12.452], [7.738, 3.405, 19.066], [9.396, 1.485, 17.518], [8.483, 1.692, 14.721], [2.341, 3.287, 15.004], [6.842, 5.212, 15.341]]}, "structure_after_r2SCAN": {"cell_angstrom": [10.5, 10.5, 30.0], "elements": "O Si Si Si O O O Si O O O Si Si O Si O Si Si Si O Si O O Si O O O Si Si O O O O O Si O O Si O O Si O O O O Si O O Si O O O O Si O Si O O O Si Si O O Si O O O O O O O O Hf O O Hf O O O O Hf O O Hf Hf O Hf O O O Hf O Hf O O O O O Hf O Hf O O O Hf O O Hf O O Hf Hf O O Hf O O O O Hf Hf O O O O Hf O Hf O O Hf O O O Hf O O O Hf O Hf O O Hf O O C O C O Gd Gd O O Gd O O O C O O O O O C Gd", "tags": "1110001111100100011011100101100111000101100000110010101100000111001000012121221112122112221111122121211122121111212222112211112222121122222211211111111111111111111111", "positions_angstrom": [[4.267, 2.414, 12.316], [4.435, 3.854, 11.534], [6.339, 7.473, 9.271], [1.159, 3.825, 6.078], [6.919, 7.622, 6.094], [6.469, 1.469, 6.315], [10.188, 4.134, 10.014], [8.982, 3.611, 10.977], [10.21, -0.064, 12.649], [7.786, 0.544, 11.316], [4.113, 7.621, 13.46], [8.874, 3.632, 6.403], [10.361, 4.846, 8.579], [4.032, -0.036, 13.842], [3.841, 4.795, 5.882], [1.033, 4.197, 7.665], [7.846, 0.888, 6.992], [7.246, 1.307, 9.959], [4.756, 10.102, 9.93], [4.77, 3.497, 5.483], [6.888, 5.453, 11.647], [10.031, 0.893, 10.255], [1.892, 9.026, 13.202], [8.081, 8.376, 6.978], [1.217, 0.791, 8.315], [8.4, 4.907, 11.751], [1.856, 8.238, 7.496], [3.331, 8.926, 14.032], [0.55, 10.428, 9.49], [8.982, 2.022, 6.697], [10.392, 9.069, 8.947], [5.997, 4.142, 11.354], [5.513, 8.672, 9.989], [6.266, 6.159, 12.966], [2.26, 1.358, 7.212], [3.602, 4.779, 7.481], [3.718, 9.927, 8.705], [9.3, 0.98, 11.721], [2.317, 4.683, 5.289], [7.852, 2.818, 10.078], [3.699, 0.921, 12.524], [7.567, 8.204, 8.537], [1.594, 2.268, 6.063], [10.159, 4.002, 5.452], [4.715, 6.122, 5.56], [6.066, 3.047, 6.366], [10.601, 6.587, 13.064], [5.66, 0.964, 9.832], [0.318, 7.854, 7.971], [0.245, 6.421, 8.745], [1.502, 9.841, 10.683], [8.157, 9.908, 6.436], [2.068, 1.079, 12.572], [4.162, 3.597, 8.423], [9.518, 2.541, 12.086], [4.691, 6.081, 13.507], [7.372, 3.883, 5.842], [3.384, 2.216, 8.024], [7.768, 0.681, 8.578], [3.17, 9.232, 7.329], [5.41, 7.195, 6.57], [3.87, 3.832, 10.002], [6.835, 6.468, 10.399], [1.306, 10.178, 12.241], [5.585, 6.609, 8.085], [2.811, 0.039, 6.436], [4.029, 10.374, 11.339], [9.612, 7.793, 6.85], [8.996, 4.578, 7.726], [4.389, 8.449, 6.638], [5.712, 3.369, 7.938], [4.747, 5.35, 14.92], [3.793, 9.466, 23.66], [-0.037, 2.496, 19.173], [5.265, 9.468, 22.275], [8.164, 9.216, 20.096], [2.5, 7.724, 24.032], [7.785, 5.966, 22.081], [0.723, 3.114, 14.891], [8.326, 5.469, 15.381], [0.259, 0.671, 18.164], [7.788, 2.467, 22.082], [1.249, 7.667, 20.52], [3.793, 2.467, 23.663], [6.377, 4.22, 22.566], [3.872, 7.827, 20.243], [8.744, 6.882, 16.576], [5.26, 5.968, 22.273], [-0.306, 0.717, 24.083], [-0.307, 7.718, 24.085], [2.069, 2.462, 19.888], [6.54, 4.025, 20.472], [8.642, 2.622, 20.021], [7.417, 6.504, 18.016], [-0.222, 6.391, 17.75], [2.54, 9.468, 22.074], [4.941, 7.716, 24.088], [1.242, 0.609, 20.461], [9.045, 2.467, 23.663], [1.348, 4.46, 20.448], [1.126, 4.222, 22.561], [3.714, 0.988, 20.112], [9.064, 4.694, 19.903], [1.035, 0.296, 16.196], [1.13, 0.719, 22.56], [0.009, 5.97, 22.27], [5.176, 1.531, 17.827], [6.38, 0.717, 22.568], [1.094, 9.347, 18.49], [6.565, 0.901, 20.488], [5.309, 7.975, 18.761], [7.35, 5.843, 19.886], [5.265, 2.468, 22.276], [2.17, 6.201, 18.56], [1.129, 7.72, 22.558], [0.014, 9.469, 22.269], [-0.308, 4.219, 24.085], [4.938, 4.218, 24.089], [7.059, 2.063, 15.812], [0.176, 6.108, 19.67], [9.043, 5.968, 23.662], [7.791, 9.461, 22.082], [2.116, 1.641, 18.065], [2.932, 2.477, 15.273], [3.764, 3.695, 19.778], [5.235, 2.214, 19.732], [2.538, 2.47, 22.078], [9.048, 9.465, 23.662], [7.751, 4.22, 24.036], [7.754, 0.72, 24.037], [7.102, 0.775, 17.562], [2.498, 4.223, 24.032], [5.972, -0.429, 16.117], [6.569, 7.769, 20.452], [6.378, 7.718, 22.566], [2.533, 5.977, 22.076], [0.012, 2.47, 22.27], [2.501, 0.72, 24.031], [3.79, 5.969, 23.661], [4.942, 0.717, 24.088], [2.559, 9.456, 19.967], [7.068, 2.999, 13.831], [7.751, 7.717, 24.039], [3.345, 5.776, 20.036], [3.027, 8.843, 15.588], [7.591, 8.569, 15.752], [7.464, 2.013, 14.541], [9.074, 7.453, 19.988], [6.373, 8.837, 16.148], [6.899, -1.07, 18.532], [1.552, 7.737, 16.996], [9.776, -0.38, 15.157], [5.618, 7.915, 16.598], [10.198, 8.097, 15.785], [3.45, 0.373, 16.756], [3.749, 9.266, 18.252], [9.048, 0.428, 19.61], [1.62, 6.195, 14.795], [0.844, 6.41, 13.934], [5.151, 5.992, 19.081], [3.862, 5.118, 12.406], [7.463, 2.533, 18.484], [9.025, 0.473, 17.008], [8.206, 1.07, 14.129], [1.81, 2.773, 15.098], [6.541, 4.36, 15.621]]}, "run_times": ["melt and quench of 2 cells with the learned potential PET-MAD, 64 runs (166 atoms): 3,452 to 7,091 s each on 4 vCPUs (AMD EPYC).", "r²SCAN relaxation in VASP, 126 runs (166 atoms): 1,033 to 8,499 s each on 16 vCPUs (AMD EPYC, Intel Xeon).", "HSE06 single point in VASP, 4 runs (166 atoms): 1,476 to 3,916 s each on 16 vCPUs (AMD EPYC)."]}